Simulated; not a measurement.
{"material": "CaGe₂ on AlN(000-1)", "family": "contacts to nitride semiconductors", "design": {"semiconductor": "AlN", "face": "(000-1)", "contact": "CaGe2"}, "name": "CaGe₂ on AlN(000-1)", "semiconductor": "AlN", "semiconductor_face": "(000-1)", "contact": "CaGe2", "contact_structure": "CaSi₂ type", "contact_space_group": "R-3m", "spin": "none, so any magnetic order is left out", "terminating_element": null, "segregated_element": null, "method": "Periodic cells of alternating semiconductor and contact, each with two interfaces and its own orientation of the contact, which takes the strain. The learned potential PET-MAD chose each cell's endings and arrangement. Our DFT code then relaxed all but the semiconductor's middle in r²SCAN (PAW, 480 eV). A barrier joins r²SCAN's Fermi level to the bulk's HSE06 band edges through the electrostatic potential in that middle, with spin–orbit coupling in the valence edge. It is the named face's, and the interface energy is the mean of that face's and the opposite one's. The interface energy is against the bulk semiconductor and the strained contact, whose strain energy is the learned potential's, at the chemical potentials given, which are in the middle of any range that is left free, and against the pure element for any added atoms. That with no reservoir has each cell at the potentials that favour it least, of those that the two crystals allow. A relaxation has settled once its forces are under 0.12 eV/Å and the next step promises under 0.03 eV, or once they are under 0.35 eV/Å and two steps have gained under 0.03 eV.", "check_against_measurements": {"summary": "This method failed its comparison with measurements on such contacts. Against published electron barriers of 13 contacts on GaN and AlN, it was 1.16 eV off (root mean square), though studies of n-type and p-type layers differ by more than that among themselves. Within one study, the difference between two contacts was 1.00 eV off, which is worse than the 0.42 eV of predicting none. AlGaN₂, BN, most compounds and interface energies are unchecked. That comparison came before the search was made to favour stoichiometric faces, and a rerun of most of its cases was still worse than predicting none. The calculated gaps of GaN and AlN are 3.15 and 5.61 eV, against a measured 3.43 (Liu et al., MRS Proceedings) and 6.02 (Physical Review B 82, 075208, 2010). So these values are this method's, and aren't known to be a real contact's.", "properties": {}}, "notes": ["with one cell, the barrier is that of the arrangement found, and another search could give a different one", "on this polar face the barrier is rough, as the potential's slope in the semiconductor's middle is followed in a straight line to the face", "every interface is clean and at 0 K; the search lets the outer 3 to 4 Å of each crystal mix, which for a reactive metal can take up most or all of the contact, as that may be only 11 Å thick", "the search is short and can miss the lowest arrangement, and the barriers have no image lowering or band bending", "the k-mesh is shifted to leave out the zone's centre, so states at a band's very edge aren't sampled; a negative barrier means that the Fermi level lies in the band, and its size is rough", "VASP supplied the band edges' small steps from the k-mesh to the true extrema, and the spin–orbit shift", "in choosing the cells, any more or less N than a stoichiometric face has was priced at whichever end of the semiconductor's range of chemical potentials favours it least", "the search could add or remove outer atoms, so the element that meets the contact needn't be the one that usually ends this face"], "electron_barrier_eV": 1.53, "hole_barrier_eV": 4.08, "hse06_band_gap_eV": 5.61, "interface_energy_J_per_m2": 1.4, "interface_energy_with_no_reservoir_J_per_m2": 1.57, "values_are": "means over the cells", "cells_without_a_result": 0, "barrier_standard_error_eV": 0.27, "barrier_standard_error_is": "from the 0.27 eV by which such a contact's cells usually scatter", "chemical_potentials_against_the_elements_eV": {"Al": -1.63, "N": -1.63, "Ca": -0.83, "Ge": -0.42}, "cells": [{"contact_face": "(0001)", "contact_strains_percent": [2.7, 2.7], "area_angstrom2": 58.5, "formula": "Al63Ca17Ge31N63", "electron_barrier_eV": 1.53, "hole_barrier_eV": 4.08, "interface_energy_J_per_m2": 1.4, "rough_electron_barrier_at_the_opposite_face_eV": 2.49, "k_mesh": [4, 4, 1], "largest_force_eV_per_angstrom": 0.064, "relaxation_settled": true, "thickest_mixed_layer_angstrom": 0.0, "contact_atoms": 48, "contact_atoms_over_3.6_angstrom_from_the_semiconductors": 37, "structure_from_the_learned_potential": {"lattice_angstrom": [[6.212, 5.38, 0.0], [-7.765, 2.69, 0.0], [2.324, 0.438, 42.374]], "species": ["Ca", "Ca", "Ca", "Ca", "Ge", "Ge", "Ge", "Ge", "Ge", "Ge", "Ge", "Al", "Al", "Al", "Al", "Al", "Al", "Al", "N", "N", "N", "N", "N", "N", "N", "Al", "Al", "Al", "Al", "Al", "Al", "Al", "N", "N", "N", "N", "N", "N", "N", "Al", "Al", "Al", "Al", "Al", "Al", "Al", "N", "N", "N", "N", "N", "N", "N", "Al", "Al", "Al", "Al", "Al", "Al", "Al", "N", "N", "N", "N", "N", "N", "N", "Al", "Al", "Al", "Al", "Al", "Al", "Al", "N", "N", "N", "N", "N", "N", "N", "Al", "Al", "Al", "Al", "Al", "Al", "Al", "N", "N", "N", "N", "N", "N", "N", "Al", "Al", "Al", "Al", "Al", "Al", "Al", "N", "N", "N", "N", "N", "N", "N", "Al", "Al", "Al", "Al", "Al", "Al", "Al", "N", "N", "N", "N", "N", "N", "N", "Al", "Al", "Al", "Al", "Al", "Al", "Al", "N", "N", "N", "N", "N", "N", "N", "Ca", "Ca", "Ca", "Ca", "Ca", "Ge", "Ge", "Ge", "Ge", "Ge", "Ge", "Ge", "Ge", "Ca", "Ca", "Ca", "Ca", "Ge", "Ge", "Ge", "Ge", "Ge", "Ge", "Ge", "Ge", "Ca", "Ca", "Ca", "Ca", "Ge", "Ge", "Ge", "Ge", "Ge", "Ge", "Ge", "Ge"], "cartesian_positions_angstrom": [[-2.218, 1.289, -15.144], [-6.22, 2.811, -15.145], [0.672, 3.964, -15.142], [-3.11, 5.38, -14.811], [1.554, 6.274, -13.632], [-1.522, 3.205, -12.911], [5.751, 5.149, -12.91], [1.987, 2.398, -12.912], [-4.086, 3.147, -12.678], [-0.684, 5.642, -12.674], [3.222, 4.653, -12.677], [1.579, 2.658, -10.335], [-1.537, 2.726, -10.334], [6.174, 5.374, -10.333], [-4.622, 2.705, -10.252], [-0.029, 5.401, -10.25], [3.103, 5.342, -10.25], [-3.105, 5.38, -9.649], [0.031, 3.586, -9.713], [-6.224, 3.56, -9.714], [-1.568, 0.922, -9.713], [1.554, 6.276, -9.711], [-3.071, 3.561, -9.588], [3.068, 3.57, -9.588], [-1.547, 6.318, -9.587], [-1.546, 0.904, -7.78], [-6.221, 3.589, -7.78], [0.003, 3.576, -7.78], [1.553, 6.276, -7.773], [-3.096, 3.517, -7.678], [-1.497, 6.319, -7.676], [3.042, 3.613, -7.678], [-3.105, 5.379, -7.258], [0.022, 5.364, -7.176], [-4.682, 2.678, -7.176], [3.108, 5.405, -7.176], [-1.528, 2.676, -7.161], [-0.0, 0.028, -7.161], [1.53, 2.675, -7.161], [-4.672, 2.684, -5.26], [-3.105, 5.379, -5.275], [-1.539, 2.684, -5.255], [0.013, 5.37, -5.26], [-0.001, 0.014, -5.255], [1.543, 2.681, -5.255], [3.109, 5.394, -5.26], [-6.213, 3.584, -4.678], [3.108, 3.586, -4.711], [-3.107, 3.587, -4.712], [-1.553, 6.273, -4.712], [-1.553, 0.897, -4.678], [0.002, 3.585, -4.678], [1.553, 6.276, -4.683], [-6.212, 3.586, -2.781], [3.106, 3.586, -2.781], [-3.106, 3.586, -2.781], [-1.553, 6.276, -2.781], [-1.553, 0.897, -2.781], [0.0, 3.586, -2.781], [1.553, 6.276, -2.781], [-4.659, 2.69, -2.193], [-3.106, 5.38, -2.193], [-1.553, 2.69, -2.193], [0.0, 5.38, -2.193], [0.0, 0.0, -2.193], [1.553, 2.69, -2.193], [3.106, 5.38, -2.193], [-4.659, 2.69, -0.294], [-3.106, 5.38, -0.294], [-1.553, 2.69, -0.294], [0.0, 5.38, -0.294], [0.0, 0.0, -0.294], [1.553, 2.69, -0.294], [3.106, 5.38, -0.294], [-6.212, 3.586, 0.294], [3.106, 3.586, 0.294], [-3.106, 3.586, 0.294], [-1.553, 6.276, 0.294], [-1.553, 0.897, 0.294], [0.0, 3.586, 0.294], [1.553, 6.276, 0.294], [-6.212, 3.586, 2.193], [3.106, 3.586, 2.193], [-3.106, 3.586, 2.193], [-1.553, 6.276, 2.193], [-1.553, 0.897, 2.193], [0.0, 3.586, 2.193], [1.553, 6.276, 2.193], [-4.659, 2.69, 2.781], [-3.106, 5.38, 2.781], [-1.553, 2.69, 2.781], [0.0, 5.38, 2.781], [0.0, 0.0, 2.781], [1.553, 2.69, 2.781], [3.106, 5.38, 2.781], [-4.66, 2.687, 4.672], [-3.105, 5.38, 4.676], [-1.551, 2.691, 4.673], [0.005, 5.379, 4.672], [-0.0, 0.0, 4.673], [1.554, 2.688, 4.673], [3.106, 5.383, 4.672], [-6.212, 3.583, 5.284], [3.103, 3.592, 5.276], [-3.109, 3.58, 5.276], [-1.546, 6.276, 5.276], [-1.555, 0.898, 5.284], [0.003, 3.587, 5.284], [1.553, 6.276, 5.294], [-1.541, 6.277, 7.155], [3.1, 3.597, 7.155], [-3.111, 3.576, 7.155], [0.012, 3.585, 7.168], [-1.557, 0.908, 7.168], [-6.219, 3.577, 7.168], [1.553, 6.276, 7.183], [-3.106, 5.379, 7.721], [6.195, 5.376, 7.78], [1.565, 2.676, 7.781], [-1.547, 2.706, 7.78], [3.108, 5.387, 7.804], [-4.666, 2.688, 7.804], [0.006, 5.374, 7.803], [-3.104, 5.38, 9.562], [6.141, 5.365, 9.656], [1.604, 2.635, 9.656], [-1.528, 2.761, 9.656], [-4.681, 2.722, 9.686], [3.148, 5.384, 9.686], [-0.014, 5.344, 9.685], [3.137, 3.58, 10.325], [-1.573, 6.253, 10.324], [-3.116, 3.616, 10.324], [-6.278, 3.535, 10.368], [-1.564, 0.98, 10.368], [0.078, 3.555, 10.368], [1.553, 6.276, 10.444], [1.646, 4.359, 12.054], [-0.154, 7.153, 12.054], [-3.042, 1.937, 12.056], [0.002, 1.792, 12.126], [-3.108, 5.381, 12.19], [5.371, 4.939, 14.143], [2.352, 2.185, 14.147], [-1.515, 3.636, 14.146], [1.553, 6.276, 14.325], [-6.271, 2.693, 15.262], [-2.301, 1.39, 15.264], [0.796, 3.986, 15.266], [-3.108, 5.379, 15.285], [1.547, 6.274, 17.34], [5.418, 4.947, 17.3], [-1.536, 3.587, 17.303], [2.316, 2.22, 17.302], [-0.787, 5.829, 19.17], [3.102, 4.469, 19.17], [-3.878, 3.136, 19.171], [-0.003, 1.789, 19.179], [-3.107, 5.374, 20.176], [0.77, 4.036, 20.172], [-6.21, 2.685, 20.172], [-2.333, 1.335, 20.172], [2.323, 2.236, 22.056], [-1.554, 3.574, 22.072], [5.432, 4.923, 22.072], [1.55, 6.271, 22.073], [-0.78, 5.818, 24.102], [3.1, 4.492, 24.103], [-3.87, 3.122, 24.102], [-0.019, 1.773, 24.102], [2.323, 2.231, 25.14], [-1.534, 3.605, 25.207], [5.442, 4.885, 25.207], [1.51, 6.274, 25.208]]}, "structure_relaxed_in_r2scan": {"lattice_angstrom": [[6.212, 5.38, 0.0], [-7.765, 2.69, 0.0], [2.321, 0.435, 42.392]], "species": ["Ca", "Ca", "Ca", "Ca", "Ge", "Ge", "Ge", "Ge", "Ge", "Ge", "Ge", "Al", "Al", "Al", "Al", "Al", "Al", "Al", "N", "N", "N", "N", "N", "N", "N", "Al", "Al", "Al", "Al", "Al", "Al", "Al", "N", "N", "N", "N", "N", "N", "N", "Al", "Al", "Al", "Al", "Al", "Al", "Al", "N", "N", "N", "N", "N", "N", "N", "Al", "Al", "Al", "Al", "Al", "Al", "Al", "N", "N", "N", "N", "N", "N", "N", "Al", "Al", "Al", "Al", "Al", "Al", "Al", "N", "N", "N", "N", "N", "N", "N", "Al", "Al", "Al", "Al", "Al", "Al", "Al", "N", "N", "N", "N", "N", "N", "N", "Al", "Al", "Al", "Al", "Al", "Al", "Al", "N", "N", "N", "N", "N", "N", "N", "Al", "Al", "Al", "Al", "Al", "Al", "Al", "N", "N", "N", "N", "N", "N", "N", "Al", "Al", "Al", "Al", "Al", "Al", "Al", "N", "N", "N", "N", "N", "N", "N", "Ca", "Ca", "Ca", "Ca", "Ca", "Ge", "Ge", "Ge", "Ge", "Ge", "Ge", "Ge", "Ge", "Ca", "Ca", "Ca", "Ca", "Ge", "Ge", "Ge", "Ge", "Ge", "Ge", "Ge", "Ge", "Ca", "Ca", "Ca", "Ca", "Ge", "Ge", "Ge", "Ge", "Ge", "Ge", "Ge", "Ge"], "cartesian_positions_angstrom": [[-2.173, 1.295, -15.103], [-6.228, 2.822, -15.119], [0.661, 3.999, -15.12], [-3.115, 5.382, -14.775], [1.584, 6.318, -13.706], [-1.53, 3.254, -12.918], [5.734, 5.078, -12.897], [1.925, 2.398, -12.912], [-4.107, 3.202, -12.665], [-0.625, 5.646, -12.661], [3.186, 4.647, -12.671], [1.572, 2.656, -10.358], [-1.536, 2.729, -10.364], [6.169, 5.373, -10.362], [-4.631, 2.701, -10.282], [-0.016, 5.403, -10.272], [3.095, 5.349, -10.284], [-3.104, 5.377, -9.94], [0.033, 3.587, -9.706], [-6.233, 3.556, -9.709], [-1.571, 0.927, -9.716], [1.556, 6.281, -9.685], [-3.076, 3.58, -9.605], [3.088, 3.56, -9.61], [-1.563, 6.302, -9.606], [-1.551, 0.907, -7.805], [-6.222, 3.582, -7.801], [0.007, 3.579, -7.8], [1.554, 6.278, -7.784], [-3.095, 3.56, -7.718], [-1.536, 6.297, -7.719], [3.079, 3.589, -7.72], [-3.106, 5.379, -7.173], [0.009, 5.372, -7.173], [-4.67, 2.687, -7.172], [3.11, 5.39, -7.175], [-1.536, 2.684, -7.163], [-0.006, 0.017, -7.165], [1.541, 2.677, -7.164], [-4.666, 2.688, -5.274], [-3.106, 5.379, -5.269], [-1.545, 2.686, -5.271], [0.006, 5.374, -5.274], [-0.002, 0.009, -5.272], [1.546, 2.684, -5.272], [3.108, 5.387, -5.276], [-6.212, 3.586, -4.672], [3.104, 3.588, -4.684], [-3.106, 3.584, -4.683], [-1.551, 6.277, -4.684], [-1.554, 0.897, -4.672], [0.001, 3.587, -4.672], [1.554, 6.276, -4.677], [-6.212, 3.586, -2.781], [3.106, 3.586, -2.781], [-3.106, 3.586, -2.781], [-1.553, 6.276, -2.781], [-1.553, 0.897, -2.781], [0.0, 3.586, -2.781], [1.553, 6.276, -2.781], [-4.659, 2.69, -2.193], [-3.106, 5.38, -2.193], [-1.553, 2.69, -2.193], [0.0, 5.38, -2.193], [0.0, 0.0, -2.193], [1.553, 2.69, -2.193], [3.106, 5.38, -2.193], [-4.659, 2.69, -0.294], [-3.106, 5.38, -0.294], [-1.553, 2.69, -0.294], [0.0, 5.38, -0.294], [0.0, 0.0, -0.294], [1.553, 2.69, -0.294], [3.106, 5.38, -0.294], [-6.212, 3.586, 0.294], [3.106, 3.586, 0.294], [-3.106, 3.586, 0.294], [-1.553, 6.276, 0.294], [-1.553, 0.897, 0.294], [0.0, 3.586, 0.294], [1.553, 6.276, 0.294], [-6.212, 3.586, 2.193], [3.106, 3.586, 2.193], [-3.106, 3.586, 2.193], [-1.553, 6.276, 2.193], [-1.553, 0.897, 2.193], [0.0, 3.586, 2.193], [1.553, 6.276, 2.193], [-4.659, 2.69, 2.781], [-3.106, 5.38, 2.781], [-1.553, 2.69, 2.781], [0.0, 5.38, 2.781], [0.0, 0.0, 2.781], [1.553, 2.69, 2.781], [3.106, 5.38, 2.781], [-4.662, 2.687, 4.677], [-3.106, 5.379, 4.683], [-1.552, 2.69, 4.679], [0.003, 5.378, 4.677], [-0.002, -0.0, 4.678], [1.553, 2.688, 4.679], [3.105, 5.383, 4.677], [-6.213, 3.583, 5.274], [3.103, 3.592, 5.268], [-3.109, 3.581, 5.268], [-1.547, 6.276, 5.268], [-1.555, 0.899, 5.274], [0.003, 3.586, 5.274], [1.553, 6.276, 5.28], [-1.542, 6.277, 7.163], [3.099, 3.595, 7.163], [-3.111, 3.575, 7.163], [0.012, 3.583, 7.173], [-1.557, 0.908, 7.173], [-6.22, 3.576, 7.173], [1.553, 6.276, 7.181], [-3.106, 5.379, 7.702], [6.194, 5.377, 7.76], [1.564, 2.674, 7.76], [-1.546, 2.706, 7.76], [3.106, 5.389, 7.778], [-4.668, 2.685, 7.778], [0.008, 5.374, 7.778], [-3.107, 5.379, 9.558], [6.139, 5.367, 9.661], [1.599, 2.632, 9.661], [-1.528, 2.758, 9.662], [-4.684, 2.716, 9.68], [3.142, 5.387, 9.681], [-0.011, 5.343, 9.679], [3.136, 3.583, 10.28], [-1.57, 6.25, 10.281], [-3.12, 3.612, 10.28], [-6.278, 3.53, 10.33], [-1.567, 0.981, 10.328], [0.08, 3.556, 10.328], [1.552, 6.275, 10.394], [1.65, 4.361, 12.075], [-0.16, 7.143, 12.075], [-3.052, 1.934, 12.082], [-0.003, 1.792, 12.195], [-3.11, 5.368, 12.198], [5.33, 4.936, 14.118], [2.356, 2.181, 14.133], [-1.519, 3.654, 14.13], [1.543, 6.27, 14.329], [-6.256, 2.708, 15.218], [-2.258, 1.403, 15.219], [0.822, 3.984, 15.242], [-3.076, 5.396, 15.258], [1.57, 6.282, 17.347], [5.434, 4.963, 17.306], [-1.516, 3.589, 17.308], [2.326, 2.225, 17.312], [-0.768, 5.84, 19.161], [3.116, 4.481, 19.17], [-3.862, 3.144, 19.167], [0.008, 1.798, 19.192], [-3.094, 5.382, 20.178], [0.778, 4.047, 20.19], [-6.203, 2.692, 20.189], [-2.329, 1.343, 20.195], [2.346, 2.249, 22.104], [-1.534, 3.59, 22.133], [5.45, 4.93, 22.133], [1.56, 6.285, 22.132], [-0.782, 5.824, 24.137], [3.115, 4.509, 24.151], [-3.853, 3.138, 24.152], [-0.009, 1.782, 24.147], [2.341, 2.249, 25.17], [-1.51, 3.613, 25.27], [5.459, 4.897, 25.268], [1.511, 6.29, 25.248]]}}], "notes_on_the_results": {"notes": ["the search could add or remove atoms at the chemical potentials given, as if from a reservoir, and the interface energy includes what that gained; had the two crystals been their only source, with pure elements left over, the same cells would give 1.57 J/m², or less if those elements reacted in turn"]}, "run_times": ["structure search with the learned potential PET-MAD (174 atoms): 658 s on 16 vCPUs (Intel Xeon).", "r²SCAN relaxation in our DFT code (174 atoms): 273 s on 16 vCPUs (Intel Xeon).", "r²SCAN single point in our DFT code (174 atoms): 1,080 s on 16 vCPUs (Intel Xeon)."]}